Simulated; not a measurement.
{"fragment": "AlCl3", "formula": "AlCl3", "covered_by": "Al*, 16 in the cell, or 15.8 a nm²", "face": "RhAl(110)", "about": "Part of a network of reactions for the thermal atomic layer deposition of RhAl on itself. The slab was cut from the crystal at rev-vdW-DF2's lattice (a = 2.990 Å), and is 6.4 Å thick, with its lowest 50% of atoms held and Al and Rh outermost. In rev-vdW-DF2 it had the lowest surface energy of 8 endings of 5 low-index faces that aren't polar, each in its smallest cell, at chemical potentials midway between those of the film's equilibria with its two neighbouring solids. In rev-vdW-DF2's tests of this slab with Cl, CO and an adatom, a finer k-mesh than the energies' moved an energy of adsorption by up to 0.04 eV (2.3%), a wider cell (where the site was the same) by 0.009 eV (0.5%), and more held layers by 0.06 eV (3.7%), where the percentages are of those energies' mean size.", "method": "Plane-wave PAW DFT in our DFT code. rev-vdW-DF2 made the structures and vibrations, from starts that learned potentials proposed, and r²SCAN+rVV10, optB88-vdW and RPBE are single points on those structures. optB88-vdW is close kin to rev-vdW-DF2, so their agreement shows little. RPBE has no dispersion, so it binds large fragments too weakly, to the slab and to each other. A star marks what is adsorbed. Energies are electronic, with no zero-point energy unless they say so. PET-MAD ran with D3 dispersion. The slab is Al32Rh32, with its lowest 32 atoms held, in a cell of 1.01 nm² by 25 Å, with a dipole correction. Its k-mesh is 2×2 shifted for structures and 3×3 for energies, which are extrapolated from a Gaussian smearing of 0.2 eV. Each energy had a search for lower electronic states. rev-vdW-DF2's also tested for a magnet, and the other methods have spin only where it found one. In a bond or a structure the slab's atoms are marked (s) and the layer's (l), and z is from the slab's highest atom under the layer alone. Atoms count as bonded within 1.22 times the sum of their covalent radii plus 0.1 Å, and hollows of different stacking aren't told apart. Wavenumbers are with the slab held still, so by the reduced mass the stretch of a bond to one of its atoms is too low, by up to about half where that atom is much the lighter. The layer is held still too, so the stretch of a heavy atom's bond to one of its light atoms can be several times too low. The layer serves as the surface. Its atoms stay near their places in the lowest arrangement found in which all touch the slab, and none of the slab's moves by over about 1.8 Å. Each energy is taken against that layer alone. Whatever the equation names is added to the whole layer. Whether such a layer would form, or last at a process's temperature, isn't tested here.", "the_layer_alone_in_rev-vdW-DF2": {"copies_by_their_bonds": {"Al to 1 Al and 1 Rh": 4, "Al to 1 Al and 2 Rh": 4, "Al to 2 Al and 1 Rh": 4, "Al to 2 Al": 2, "Al to 2 Al and 2 Rh": 2}, "contacts_of_bonding_length_between_copies": {"Al–Al": 48}}, "known_errors": ["Against 9 binding energies of H, O and small molecules on Ru, Rh and Ir, derived from measurements, the mean absolute error was 0.33 eV (29% of the mean size) in rev-vdW-DF2, 0.49 (43%) in r²SCAN+rVV10, 0.33 (29%) in optB88-vdW and 0.29 (25%) in RPBE. In rev-vdW-DF2, all of them were too strong. RPBE's error is mostly that of NH₃ and two alkanes, which it binds too weakly or not at all. In rev-vdW-DF2, 7 differences between them of over 0.2 eV (0.61 on average) were 25% off, and 100% had the right sign. So rev-vdW-DF2 missed our pass mark (0.2 eV and 25%, with differences under 50% off and 85% right in sign). Trends between faces are barely tested. No measured case had a halogen, a precursor or a large ligand, or was on Mo or a compound.", "In all 26 whole reactions that were checked against tabulated enthalpies (of metal halides, carbonyls and RuO₄), all four methods put the way from the gaseous precursor to the film too far uphill, by a mean 1.6 to 1.9 eV a molecule (47% to 57% of the mean size). Their spread doesn't show this error, and how it's shared among the steps is unknown.", "That check is of clean faces. Among spectators only two values were checked, water's binding among O on Ru and CO's barrier to burning among O on Rh (with 0.44 of a layer, against the measured 0.5), and the mean absolute error was 0.18 eV (20% of the mean size) in rev-vdW-DF2, 0.33 (37%) in r²SCAN+rVV10, 0.18 (21%) in optB88-vdW and 0.27 (30%) in RPBE. These are too few for a pass.", "A lower arrangement may exist. A fragment that is no step's reactant has seldom had such a start.", "Of 161 random states and tops on covered faces, a search twice as long from another seed found one lower by over 0.1 eV for 29 (18%), by 1.12 eV at most, and only a higher one for 25. It found one for 1 of the 2 that had none.", "In 14 random cases with no spin in the narrower cells, VASP's r²SCAN+rVV10 gave the saddles' heights over their two ends within 0.008 eV of this program's on average (1.0% of their mean size), and 0.04 eV at worst."], "search": "The learned potential PET-MAD relaxed 112 starts, and then 64 changes to the lowest. The starts brought the free molecule down onto the layer, and as that could bond its centre to the surface, 48 more were docked. Another learned potential relaxed the lowest again, with more starts. DFT relaxed 5 of the proposed structures.", "reaction": "AlCl3(g) → AlCl3*", "its_energy_eV": {"covered": {"rev-vdW-DF2": -1.99, "r²SCAN+rVV10": -1.79, "optB88-vdW": -2.11, "RPBE": -1.11, "range": "1.00 eV, 57% of their mean size (0.32 eV without RPBE)", "signs": "agree"}}, "in_rev-vdW-DF2": {"bonded": "Al to 2 Al; Cl to 1 Al (×2)", "bonds_to_the_slab_Å": {"Al1–Al(l)": [2.61, 3.04], "Cl2–Al(l)": [2.35], "Cl4–Al(l)": [2.36]}, "own_bonds_Å": {"Al1–Cl2": 2.33, "Al1–Cl3": 2.13, "Al1–Cl4": 2.33}, "bader_charge_e": -1.19, "bader_charges_e": {"Al1": 1.34, "Cl2": -0.86, "Cl3": -0.81, "Cl4": -0.86}, "work_function_eV": {"the_layer_alone": 4.21, "with_it": 4.78}, "structure_Å": "Al1 0.00 0.00 4.56; Cl2 -2.16 -0.23 5.41; Cl3 0.95 1.40 5.85; Cl4 0.77 -2.07 5.31; Al(l) -0.10 -0.28 1.97; Al(l) -2.63 -0.56 3.14; Al(l) 1.00 -2.66 3.04"}, "notes": ["So that value says nothing of the layer's effect, and isn't given."], "doubts": ["Some of these results are doubtful; see the notes after them."], "notes_on_the_results": {"doubts": ["AlCl3* moves distant atoms of the slab or the layer by up to 0.44 Å, so its energy may include a change of the face itself."]}, "run_times": ["a search for a fragment's layers with the learned potential PET-MAD (84 atoms): 952 s on 16 vCPUs (AMD EPYC).", "anneals by molecular dynamics, and relaxations with a learned potential, and not DFT (80 atoms): 127 s on one shared H100.", "relaxations with a learned potential, and not DFT, 2 runs (80 to 84 atoms): 1 to 10 s each on one shared H100.", "rev-vdW-DF2 relaxation of a slab in our DFT code, 8 runs (80 to 84 atoms): 39 to 180 s each on 16 vCPUs (AMD EPYC, Intel Xeon).", "rev-vdW-DF2 single point on a slab in our DFT code, with a search for lower electronic states, 5 runs (80 to 84 atoms): 18 to 552 s each on 16 vCPUs (AMD EPYC, Intel Xeon).", "a search for a fragment's poses with the learned potential PET-MAD (84 atoms): 997 s on 16 vCPUs (Intel Xeon).", "r²SCAN+rVV10 single point on a slab in our DFT code, with a search for lower electronic states, 2 runs (80 to 84 atoms): 91 to 110 s each on 16 vCPUs (AMD EPYC).", "optB88-vdW single point on a slab in our DFT code, with a search for lower electronic states, 2 runs (80 to 84 atoms): 45 to 46 s each on 16 vCPUs (Intel Xeon).", "RPBE single point on a slab in our DFT code, with a search for lower electronic states, 2 runs (80 to 84 atoms): 32 to 141 s each on 16 vCPUs (Intel Xeon).", "rev-vdW-DF2 force constants of an adsorbate by finite differences in our DFT code (84 atoms): 639 s on 16 vCPUs (Intel Xeon)."]}